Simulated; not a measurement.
{"formula": "Si3N4", "crystal": "β-Si3N4", "space_group": "P6_3/m", "property": "how much a point defect lowers the lattice thermal conductivity", "of": {"defect": "In on Si's site", "site": "6h (0.1754, 0.406, 0.25)", "charge": -3, "unpaired_electrons": 0, "guest's_distance_from_that_site_in_r²SCAN_Å": 1.92, "masses_amu": {"In": 114.8, "Si": 28.1}, "1e20_per_cm3_as_percent_of_the_atoms": 0.1}, "series": ["Defects on Si's site in β-Si3N4, at a charge of −3, as scatterers of heat", "In on Si's site in β-Si3N4, at each charge, as a scatterer of heat", "In on Si's site in different crystals, at a charge of −3, as a scatterer of heat"], "method": {"programs": "VASP 6.6.1 for the forces, phono3py 4.13 for three-phonon scattering and the Boltzmann equation, FourPhonon 1.3 for four-phonon scattering, and our own scripts for the sum over the three lowest branches, isotope scattering (by Tamura's formula), relaxations, force constants and T-matrix", "steps": ["The defect's spin and starting structure were taken from a separate search of ours in VASP, among several structures. By that search's energies in r²SCAN, set against HSE06's band edges, this is its stable charge for Fermi levels from 5.45 to 5.77 eV above the valence-band top, in a gap of 5.77 eV.", "It was relaxed in r²SCAN in supercells of 84 and 210 sites, and from r²SCAN's structure in HSE06 and in PBEsol in 84, each at that method's own lattice constants, in a uniform background charge. Its distances and stretching constants are given for the large supercell in r²SCAN, and for the small one in the other two.", "In each of those, force constants were calculated for the guest and its first neighbours, and for any far-moved or spin-bearing atoms and their neighbours, by moves of ±0.02 Å, with symmetry used for equivalent atoms. In r²SCAN's small supercell that was done for the nearest 21 atoms, out to about the second neighbours, and every method takes the outer ones' part from there. HSE06 and PBEsol take the change from the small supercell to the large one from r²SCAN. Further out, to about 9 Å, the change in the force constants comes from the defect's strain and the pure crystal's third-order constants.", "Each phonon's rate of scattering is the T-matrix's, which holds to all orders for one defect in an endless crystal (after Mingo and others, 2010). It's averaged over the defect's orientations, multiplied by the concentration, and added to the phonon's other rates. A rate that is given for a frequency is a weighted mean over the phonons within about 12% of it, each scaled to it as the fourth power (or within about 20% and as the square, for the pure crystal's). So near a sharp resonance it can be far from the rate at that very frequency. Mass and bonds interfere, so their separate parts don't add up to the whole. A resonance here is a frequency at which one scattering channel's phase shift rises through an odd multiple of π/2, where that channel scatters as strongly as it can. It may be sharp or very broad, and is counted only if the shift goes on by at least 0.1π before it falls back. The shifts are found with the crystal's spectrum smoothed over about 0.2% of its highest frequency, so a resonance that needs a sharper feature of that spectrum, such as a flat band's edge, isn't counted. In 200 tests on coarser grids of frequencies and wavevectors, 96% gave the same result within 3%. In the others the lowest resonance moved by up to 60%, or was found on only one grid.", "The pure crystal was relaxed in each method, at 0 K and with no thermal expansion. HSE06's was relaxed in r²SCAN with the hybrid's change in the forces and stress added, as found in a supercell of 84 atoms.", "Its harmonic force constants come from moving each atom by ±0.02 Å, in r²SCAN in a supercell of 210 atoms. HSE06's and PBEsol's are those, plus the method's own difference from r²SCAN in 84 atoms. Each supercell has one k-point, away from Γ, and a cutoff of 420 eV. The dipoles' long-range part has VASP's Born charges in PBEsol, and the electronic permittivity in r²SCAN from our DFT code. It's multiplied by 1.01 in HSE06 and 0.93 in PBEsol, as fitted to their distant force constants.", "Its third- and fourth-order constants were fitted to the forces in small, randomly shaken supercells, in r²SCAN and in PBEsol. HSE06 has no fit of its own. It takes r²SCAN's, with the third order multiplied by 1.01, the ratio of the two methods' cubic forces in one shaken supercell.", "The conductivity is the lattice's alone, with three-phonon, four-phonon and natural isotope scattering, and is a mean over directions unless one is named. Relaxation times were summed over a mesh of 1,701 wavevectors, except in the three lowest branches, which our own script summed over 6,000 distinct ones that crowd towards Γ. There the three- and four-phonon rates are interpolated, with the three-phonon ones near Γ calculated on meshes two and four times as fine. For longer waves than were calculated, both are taken to fall as the square of the frequency. What the full solution of the Boltzmann equation adds to the relaxation times' result was taken from a mesh of 275 wavevectors, and the tunnelling between branches was added."], "known_error": "This method missed our pass mark against measurements at 300 K. For 11 impurities that give few free carriers, r²SCAN's added thermal resistivity is typically off by a factor of 1.6, either way, where the mark was 1.5. The worst three are off by 2.5 to 3, and the conductivity itself typically by 22%. Of 21 pairs of their samples that differ clearly, 15 are in the right order. A twelfth impurity gave no result. It's much worse for dopants that give free carriers. For five in Si, 3C-SiC and GaN, the measured added resistivity is typically four times r²SCAN's, and can be far more, probably because the carriers' own scattering is left out. So these values aren't those of a crystal with that many free carriers. The change in the force constants is cut off beyond the nearest atoms, in every method alike. Against r²SCAN's own forces for a frozen sound wave, on ten dopants, that put the bonds' part of the scattering off by about 10% in the middle of the acoustic band, and by a typical factor of 1.5 (2.7 at worst) at the lowest frequencies tested, either way. Against published calculations of 12 defects, r²SCAN's added resistivity is within 40% for nine. For three shallow dopants it's about two to four times smaller than theirs, which we haven't explained."}, "results": {"r²SCAN": {"mean_conductivity_at_300_K_without_free_carriers_W_per_m_K": {"pure": 208, "1e17 per cm³": 207, "1e18 per cm³": 198, "1e19 per cm³": 151, "1e20 per cm³": 66.1, "1e21 per cm³": 24.7}, "defects_per_cm3_that_lower_it_by": {"a tenth": 2.4e+18, "half": 3.4e+19}, "with_1e20_defects_per_cm3": {"fall_at_300_K_percent": 68, "added_thermal_resistivity_at_300_K_m_K_per_kW": 10, "conductivity_at_300_K_with_part_of_the_scattering_W_per_m_K": {"the change of mass alone": 91.5, "the change of the bonds alone": 90.5}, "other_conductivities_W_per_m_K": {"across c, at 300 K": {"pure": 143, "with_defects": 52.3}, "along c, at 300 K": {"pure": 337, "with_defects": 93.7}, "at 200 K": {"pure": 395, "with_defects": 93.1}, "at 400 K": {"pure": 137, "with_defects": 53.7}, "at 600 K": {"pure": 80.8, "with_defects": 40.4}, "with boundaries that limit free paths to 20 nm, at 300 K": {"pure": 25.1, "with_defects": 15.3}, "with boundaries that limit free paths to 100 nm, at 300 K": {"pure": 66.8, "with_defects": 26.2}, "with boundaries that limit free paths to 1000 nm, at 300 K": {"pure": 143, "with_defects": 38.8}}, "below_which_half_of_the_heat_is_carried_by_relaxation_times_at_300_K": {"frequency_THz": {"pure": 5.0}, "free_path_nm": {"pure": 260}}, "mean_scattering_rates_of_phonons_at_300_K_per_ns": {"2 THz": {"by_the_defects": 5.2, "by_their_mass_alone": 1.6, "by_their_bonds_alone": 0.91, "in_the_pure_crystal": 5.8}, "3 THz": {"by_the_defects": 210, "by_their_mass_alone": 15, "by_their_bonds_alone": 15, "in_the_pure_crystal": 13}, "4 THz": {"by_the_defects": 62, "by_their_mass_alone": 59, "by_their_bonds_alone": 24, "in_the_pure_crystal": 17}, "6 THz": {"by_the_defects": 140, "by_their_mass_alone": 190, "by_their_bonds_alone": 160, "in_the_pure_crystal": 37}, "8 THz": {"by_the_defects": 220, "by_their_mass_alone": 91, "by_their_bonds_alone": 200, "in_the_pure_crystal": 52}, "12 THz": {"by_the_defects": 210, "by_their_mass_alone": 65, "by_their_bonds_alone": 210, "in_the_pure_crystal": 86}}}, "lowest_resonance": {"frequency_THz": 2.7}, "the_guest's_neighbours": [{"to": "1 N", "distance_Å": 2.2, "stretching_constant_eV_per_Å2": 6.5}, {"to": "2 N", "distance_Å": 2.31, "stretching_constant_eV_per_Å2": 3.4}, {"to": "1 N", "distance_Å": 3.74, "stretching_constant_eV_per_Å2": -0.5}], "Si's_neighbours_in_the_pure_crystal": [{"to": "4 N", "distance_Å": 1.73, "stretching_constant_eV_per_Å2": 15.8}], "principal_stiffnesses_against_moving_that_atom_alone_eV_per_Å2": {"In": [6.9, 8.9, 18.7], "Si in the pure crystal": [33.6, 36.5, 38.8]}}, "HSE06": {"mean_conductivity_at_300_K_without_free_carriers_W_per_m_K": {"pure": 207, "1e17 per cm³": 206, "1e18 per cm³": 197, "1e19 per cm³": 151, "1e20 per cm³": 65.9, "1e21 per cm³": 24.7}, "defects_per_cm3_that_lower_it_by": {"a tenth": 2.4e+18, "half": 3.4e+19}, "with_1e20_defects_per_cm3": {"fall_at_300_K_percent": 68, "added_thermal_resistivity_at_300_K_m_K_per_kW": 10, "conductivity_at_300_K_with_part_of_the_scattering_W_per_m_K": {"the change of mass alone": 91.4, "the change of the bonds alone": 89.8}, "other_conductivities_W_per_m_K": {"across c, at 300 K": {"pure": 143, "with_defects": 52.3}, "along c, at 300 K": {"pure": 336, "with_defects": 93.2}, "at 200 K": {"pure": 391, "with_defects": 92.2}, "at 400 K": {"pure": 137, "with_defects": 53.6}, "at 600 K": {"pure": 81.0, "with_defects": 40.5}, "with boundaries that limit free paths to 20 nm, at 300 K": {"pure": 25.3, "with_defects": 15.4}, "with boundaries that limit free paths to 100 nm, at 300 K": {"pure": 67.2, "with_defects": 26.3}, "with boundaries that limit free paths to 1000 nm, at 300 K": {"pure": 143, "with_defects": 38.8}}, "below_which_half_of_the_heat_is_carried_by_relaxation_times_at_300_K": {"frequency_THz": {"pure": 5.0}, "free_path_nm": {"pure": 260}}, "mean_scattering_rates_of_phonons_at_300_K_per_ns": {"2 THz": {"by_the_defects": 5.1, "by_their_mass_alone": 1.6, "by_their_bonds_alone": 0.91, "in_the_pure_crystal": 6.0}, "3 THz": {"by_the_defects": 230, "by_their_mass_alone": 15, "by_their_bonds_alone": 14, "in_the_pure_crystal": 13}, "4 THz": {"by_the_defects": 62, "by_their_mass_alone": 59, "by_their_bonds_alone": 24, "in_the_pure_crystal": 17}, "6 THz": {"by_the_defects": 150, "by_their_mass_alone": 190, "by_their_bonds_alone": 160, "in_the_pure_crystal": 37}, "8 THz": {"by_the_defects": 220, "by_their_mass_alone": 90, "by_their_bonds_alone": 200, "in_the_pure_crystal": 53}, "12 THz": {"by_the_defects": 210, "by_their_mass_alone": 65, "by_their_bonds_alone": 210, "in_the_pure_crystal": 86}}}, "lowest_resonance": {"frequency_THz": 2.7}, "the_guest's_neighbours": [{"to": "1 N", "distance_Å": 2.19, "stretching_constant_eV_per_Å2": 6.5}, {"to": "2 N", "distance_Å": 2.29, "stretching_constant_eV_per_Å2": 3.4}, {"to": "1 N", "distance_Å": 3.74, "stretching_constant_eV_per_Å2": -0.5}], "Si's_neighbours_in_the_pure_crystal": [{"to": "4 N", "distance_Å": 1.73, "stretching_constant_eV_per_Å2": 16.1}], "principal_stiffnesses_against_moving_that_atom_alone_eV_per_Å2": {"In": [7.1, 9.0, 18.8], "Si in the pure crystal": [33.9, 37.0, 39.3]}}, "PBEsol": {"mean_conductivity_at_300_K_without_free_carriers_W_per_m_K": {"pure": 165, "1e17 per cm³": 164, "1e18 per cm³": 158, "1e19 per cm³": 123, "1e20 per cm³": 54.9, "1e21 per cm³": 20.5}, "defects_per_cm3_that_lower_it_by": {"a tenth": 2.7e+18, "half": 3.8e+19}, "with_1e20_defects_per_cm3": {"fall_at_300_K_percent": 67, "added_thermal_resistivity_at_300_K_m_K_per_kW": 12, "conductivity_at_300_K_with_part_of_the_scattering_W_per_m_K": {"the change of mass alone": 77.3, "the change of the bonds alone": 73.0}, "other_conductivities_W_per_m_K": {"across c, at 300 K": {"pure": 113, "with_defects": 43.3}, "along c, at 300 K": {"pure": 267, "with_defects": 78.2}, "at 200 K": {"pure": 306, "with_defects": 75.1}, "at 400 K": {"pure": 110, "with_defects": 45.0}, "at 600 K": {"pure": 65.5, "with_defects": 34.0}, "with boundaries that limit free paths to 20 nm, at 300 K": {"pure": 23.3, "with_defects": 14.2}, "with boundaries that limit free paths to 100 nm, at 300 K": {"pure": 59.0, "with_defects": 23.7}, "with boundaries that limit free paths to 1000 nm, at 300 K": {"pure": 118, "with_defects": 34.4}}, "below_which_half_of_the_heat_is_carried_by_relaxation_times_at_300_K": {"frequency_THz": {"pure": 4.9}, "free_path_nm": {"pure": 210}}, "mean_scattering_rates_of_phonons_at_300_K_per_ns": {"2 THz": {"by_the_defects": 7.8, "by_their_mass_alone": 2.0, "by_their_bonds_alone": 1.3, "in_the_pure_crystal": 7.8}, "3 THz": {"by_the_defects": 180, "by_their_mass_alone": 18, "by_their_bonds_alone": 16, "in_the_pure_crystal": 17}, "4 THz": {"by_the_defects": 84, "by_their_mass_alone": 73, "by_their_bonds_alone": 34, "in_the_pure_crystal": 21}, "6 THz": {"by_the_defects": 180, "by_their_mass_alone": 160, "by_their_bonds_alone": 160, "in_the_pure_crystal": 45}, "8 THz": {"by_the_defects": 240, "by_their_mass_alone": 80, "by_their_bonds_alone": 220, "in_the_pure_crystal": 66}, "12 THz": {"by_the_defects": 210, "by_their_mass_alone": 61, "by_their_bonds_alone": 210, "in_the_pure_crystal": 110}}}, "lowest_resonance": {"frequency_THz": 2.5}, "the_guest's_neighbours": [{"to": "1 N", "distance_Å": 2.21, "stretching_constant_eV_per_Å2": 5.8}, {"to": "2 N", "distance_Å": 2.31, "stretching_constant_eV_per_Å2": 3.1}, {"to": "1 N", "distance_Å": 3.75, "stretching_constant_eV_per_Å2": -0.4}], "Si's_neighbours_in_the_pure_crystal": [{"to": "4 N", "distance_Å": 1.74, "stretching_constant_eV_per_Å2": 15.6}], "principal_stiffnesses_against_moving_that_atom_alone_eV_per_Å2": {"In": [6.4, 8.2, 17.1], "Si in the pure crystal": [31.8, 35.1, 37.2]}}}, "agreement": "At 300 K, 1e20 of these defects per cm³ lower the mean conductivity by 68% in r²SCAN, 68% in HSE06 and 67% in PBEsol. So the methods agree closely on the added resistivity, whose largest value is 1.18 times the smallest. Beside that of the Si that it replaces, the guest's mean stiffness is 68% lower in r²SCAN, 68% lower in HSE06 and 70% lower in PBEsol. In every method the changes of mass and of the bonds scatter about equally. The lowest resonance is at 2.7 THz in r²SCAN, 2.7 THz in HSE06 and 2.5 THz in PBEsol.", "structure": {"host": {"cell_in_Å": {"r²SCAN": {"a": 7.605, "c": 2.906}, "HSE06": {"a": 7.598, "c": 2.902}, "PBEsol": {"a": 7.626, "c": 2.911}}, "sites_in_r²SCAN": [["Si", "6h", 0.1754, 0.406, 0.25], ["N", "2c", 0.3333, 0.6667, 0.25], ["N", "6h", 0.3303, 0.299, 0.25]], "starting_structure": "a measured one from the Crystallography Open Database"}, "the_guest's_place_in_r²SCAN_as_fractions_of_the_cell": [0.046, 0.115, 0.25], "nearby_atoms_in_r²SCAN_in_Å_from_the_guest_with_x_along_a_and_y_in_the_plane_of_a_and_b": [["In", 0.0, 0.0, 0.0], ["N", 1.76, 1.32, 0.0], ["N", -1.05, 1.32, 1.57], ["N", -1.05, 1.32, -1.57], ["N", -2.57, -0.54, 0.0], ["Si", -2.43, 0.42, 1.49], ["Si", -2.43, 0.42, -1.49], ["Si", 2.4, 0.81, 1.44], ["Si", 2.4, 0.81, -1.44], ["Si", -2.12, -2.23, 0.0], ["N", 2.57, -0.95, 1.47], ["N", 2.57, -0.95, -1.48], ["Si", 2.5, -1.88, 0.0], ["N", 1.17, -3.03, 0.0], ["N", -1.3, -2.75, 1.46], ["N", -1.3, -2.75, -1.46]]}, "notes": {"on all the methods": ["These values are for this defect alone, spread at random, with no clusters or precipitates. The higher concentrations may be far more than the crystal can dissolve.", "A charged defect comes with free carriers or with other defects that balance its charge, and their own scattering is left out, as is any heat that carriers conduct. For a shallow dopant, the free carriers can scatter more than the dopant does.", "The charge's pull on the ions is included only within the supercell. In 16 tests in r²SCAN, carrying it on to 11 Å by Coulomb's law typically raised the added resistivity by about 10% (from −4 to +21%), so it's probably a little low here, unless other charges screen that pull. The rates at the lowest frequencies typically rose by half, and at most nearly threefold, while some others fell. In 56 more tests it moved the lowest resonance by over 10% in about a tenth, and at most by a factor of two.", "In r²SCAN the guest has moved 1.9 Å off the site of the Si that it replaces, so it isn't a plain substitution, and is more like an interstitial beside a vacancy.", "In r²SCAN the defect has less symmetry in the small supercell than in the large one. So where HSE06 and PBEsol split neighbours or stiffnesses that are alike in r²SCAN, that's probably their small supercell's doing.", "Spin–orbit coupling is left out.", "In r²SCAN, the added resistivity at 1e20 per cm³ changes by 1.5% without the finest mesh of wavevectors, by relaxation times, and by 2.2% if the second neighbours' own force constants come from the strain alone.", "Our conductivity of pure β-Si3N4 is about twice the measured one in r²SCAN and HSE06, and 1.5 times in PBEsol. Li and others (1999) found 69 W/(m K) across c and 180 along it, in single grains of a ceramic, and Tatsumi, Togo and Tanaka (arXiv:1612.08480), who quote that, calculated nearly the same. We haven't explained the gap, though fresh force constants in PBEsol gave our own value again within 5%. So our conductivities, and the shares by which defects lower them, may be much too high.", "The pure crystal's own force constants and scattering rates were calculated once beforehand, in 600 core-hours, which the runs below leave out.", "VASP prints its BRMIX warning once in a charged cell's first, rough run, since that starts from neutral atoms' density. That one is harmless."]}, "run_times": ["r²SCAN relaxation in VASP (84 atoms): 475 s on 16 vCPUs (AMD EPYC).", "r²SCAN force constants in VASP, 3 runs (84 atoms): 1,530 to 1,777 s each on 16 vCPUs (AMD EPYC, Intel Xeon).", "the change in the force constants, and the supercell's stability, 4 runs: 1 to 2 s each on 4 vCPUs (AMD EPYC).", "r²SCAN relaxation in VASP (210 atoms): 1,078 s on 32 vCPUs (AMD EPYC).", "r²SCAN force constants in VASP, 4 runs (210 atoms): 1,041 to 1,157 s each on 32 vCPUs (AMD EPYC, Intel Xeon).", "the T-matrix, and the Boltzmann equation in phono3py, 3 runs: 195 to 250 s each on 16 vCPUs (AMD EPYC).", "the scattering's phase shifts, for any resonances, 3 runs: 71 to 84 s each on 16 vCPUs (Intel Xeon).", "HSE06 relaxation in VASP (84 atoms): 664 s on 16 vCPUs (AMD EPYC).", "HSE06 force constants in VASP, 3 runs (84 atoms): 2,093 to 2,472 s each on 16 vCPUs (AMD EPYC).", "PBEsol relaxation in VASP (84 atoms): 203 s on 16 vCPUs (AMD EPYC).", "PBEsol force constants in VASP (84 atoms): 757 s on 16 vCPUs (Intel Xeon)."]}